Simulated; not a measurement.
{"fragment": "MoF", "formula": "MoF", "covered_by": "F*, 8 in the cell, or 5.9 a nm²", "face": "Mo₃Si(110)", "about": "Part of a network of reactions for the thermal atomic layer deposition of Mo3Si on itself. The slab was cut from the crystal at rev-vdW-DF2's lattice (a = 4.891 Å), and is 6.7 Å thick, with its lowest 44% of atoms held and Si outermost. In rev-vdW-DF2 it had the lowest surface energy of 15 endings of 5 low-index faces that aren't polar, each in its smallest cell, at chemical potentials midway between those of the film's equilibria with its two neighbouring solids. In rev-vdW-DF2's tests of this slab with Cl, CO and an adatom, a finer k-mesh than the energies' moved an energy of adsorption by up to 0.008 eV (0.5%), a wider cell (where the site was the same) by 0.005 eV (0.3%), and more held layers by 0.05 eV (3.1%), where the percentages are of those energies' mean size.", "method": "Plane-wave PAW DFT in our DFT code. rev-vdW-DF2 made the structures and vibrations, from starts that learned potentials proposed, and r²SCAN+rVV10, optB88-vdW and RPBE are single points on those structures. optB88-vdW is close kin to rev-vdW-DF2, so their agreement shows little. RPBE has no dispersion, so it binds large fragments too weakly, to the slab and to each other. A star marks what is adsorbed. Energies are electronic, with no zero-point energy unless they say so. PET-MAD ran with D3 dispersion. The slab is Mo48Si24, with its lowest 32 atoms held, in a cell of 1.35 nm² by 22.5 Å, with a dipole correction. Its k-mesh is 2×2 shifted for structures and 3×3 shifted for energies, which are extrapolated from a Gaussian smearing of 0.2 eV. Each energy had a search for lower electronic states. rev-vdW-DF2's also tested for a magnet, and the other methods have spin only where it found one. In a bond or a structure the slab's atoms are marked (s) and the layer's (l), and z is from the slab's highest atom under the layer alone. Atoms count as bonded within 1.22 times the sum of their covalent radii plus 0.1 Å, and hollows of different stacking aren't told apart. Wavenumbers are with the slab held still, so by the reduced mass the stretch of a bond to one of its atoms is too low, by up to about half where that atom is much the lighter. The layer is held still too, so the stretch of a heavy atom's bond to one of its light atoms can be several times too low. The layer's copies are spectators, and whatever the equation names is added to them. Every structure has that same count, which stay whole on the slab but are arranged anew, and its energy is taken against the layer alone, as its own search arranged it, which needn't be the lowest way. What is added can squeeze the spectators into the rest of a small cell, which can cost more than on a wide face at this coverage. Only a metal atom that is added, bare or in a complex, may bond to spectators, and not if one of its ligands is their like. Any other bond to one counts as another species, and so as another step. Whether such a layer would form, or last at a process's temperature, isn't tested here.", "the_layer_alone_in_rev-vdW-DF2": {"copies_by_their_bonds": {"F to 1 Si": 8}}, "known_errors": ["Against 9 binding energies of H, O and small molecules on Ru, Rh and Ir, derived from measurements, the mean absolute error was 0.33 eV (29% of the mean size) in rev-vdW-DF2, 0.49 (43%) in r²SCAN+rVV10, 0.33 (29%) in optB88-vdW and 0.29 (25%) in RPBE. In rev-vdW-DF2, all of them were too strong. RPBE's error is mostly that of NH₃ and two alkanes, which it binds too weakly or not at all. In rev-vdW-DF2, 7 differences between them of over 0.2 eV (0.61 on average) were 25% off, and 100% had the right sign. So rev-vdW-DF2 missed our pass mark (0.2 eV and 25%, with differences under 50% off and 85% right in sign). Trends between faces are barely tested. No measured case had a halogen, a precursor or a large ligand, or was on Mo or a compound.", "In all 26 whole reactions that were checked against tabulated enthalpies (of metal halides, carbonyls and RuO₄), all four methods put the way from the gaseous precursor to the film too far uphill, by a mean 1.6 to 1.9 eV a molecule (47% to 57% of the mean size). Their spread doesn't show this error, and how it's shared among the steps is unknown.", "That check is of clean faces. Among spectators only two values were checked, water's binding among O on Ru and CO's barrier to burning among O on Rh (with 0.44 of a layer, against the measured 0.5), and the mean absolute error was 0.18 eV (20% of the mean size) in rev-vdW-DF2, 0.33 (37%) in r²SCAN+rVV10, 0.18 (21%) in optB88-vdW and 0.27 (30%) in RPBE. These are too few for a pass.", "A lower arrangement may exist. A fragment that is no step's reactant has seldom had such a start.", "Of 161 random states and tops on covered faces, a search twice as long from another seed found one lower by over 0.1 eV for 29 (18%), by 1.12 eV at most, and only a higher one for 25. It found one for 1 of the 2 that had none.", "In 14 random cases with no spin in the narrower cells, VASP's r²SCAN+rVV10 gave the saddles' heights over their two ends within 0.008 eV of this program's on average (1.0% of their mean size), and 0.04 eV at worst."], "search": "The learned potential PET-MAD relaxed 64 starts, and then 64 changes to the lowest. Some were set aside, as it bonded to a spectator (28 starts); a spectator rose out of contact with the slab (6 starts). Another learned potential relaxed the lowest again. DFT relaxed 5 of the proposed structures.", "reaction": "Mo(solid) + HF(g) → MoF* + 0.5 H2(g)", "its_energy_eV": {"covered": {"rev-vdW-DF2": 0.3, "r²SCAN+rVV10": 0.17, "optB88-vdW": 0.2, "RPBE": 0.67, "range": "0.50 eV, 149% of their mean size (0.13 eV without RPBE)", "signs": "agree"}, "clean": {"rev-vdW-DF2": -0.47, "r²SCAN+rVV10": -0.48, "optB88-vdW": -0.54, "RPBE": -0.42}}, "rise_from_the_clean_face_eV": {"rev-vdW-DF2": 0.77, "r²SCAN+rVV10": 0.65, "optB88-vdW": 0.74, "RPBE": 1.08, "range": "0.43 eV, 53% of their mean size (0.12 eV without RPBE)", "signs": "agree"}, "in_rev-vdW-DF2": {"bonded": "Mo to 3 Mo and 3 Si", "bonded_on_the_clean_face": "Mo to 3 Mo and 3 Si", "bonds_to_the_slab_Å": {"Mo1–Mo(s)": [2.46, 2.82, 2.89], "Mo1–Si(s)": [2.55, 2.57, 2.88]}, "own_bonds_Å": {"Mo1–F2": 1.88}, "bader_charge_e": 0.23, "bader_charges_e": {"Mo1": 0.82, "F2": -0.59}, "work_function_eV": {"the_layer_alone": 6.62, "with_it": 6.55}, "wavenumbers_cm-1": "73 87 144 171 192 633", "to_the_nearest_spectators_Å": ["Mo1–F(l) 2.70", "Mo1–F(l) 3.67", "Mo1–F(l) 4.42"], "structure_Å": "Mo1 0.00 0.00 0.78; F2 -0.22 0.24 2.63; Mo(s) -0.53 1.24 -1.69; Mo(s) 1.48 -0.24 -1.68; Mo(s) -0.97 -1.61 -0.80; Si(s) 1.47 1.92 -0.07; Si(s) -2.36 0.52 -0.03; Si(s) 1.43 -2.38 0.03; F(l) 1.70 -1.94 1.60; F(l) -3.52 1.00 1.09; F(l) -4.05 -1.72 1.21"}, "run_times": ["a search for a fragment's layers with the learned potential PET-MAD (104 atoms): 5,550 s on 16 vCPUs (AMD EPYC).", "anneals by molecular dynamics, and relaxations with a learned potential, and not DFT (80 atoms): 135 s on one shared H100.", "relaxations with a learned potential, and not DFT, 2 runs (80 to 82 atoms): 2 s each on one shared H100.", "rev-vdW-DF2 relaxation of a slab in our DFT code, 10 runs (80 to 82 atoms): 57 to 740 s each on 16 vCPUs (AMD EPYC, Intel Xeon).", "rev-vdW-DF2 single point on a slab in our DFT code, with a search for lower electronic states, 3 runs (80 to 82 atoms): 29 to 412 s each on 16 vCPUs (AMD EPYC, Intel Xeon).", "a search for a fragment's poses with the learned potential PET-MAD (74 atoms): 195 s on 16 vCPUs (AMD EPYC).", "a search for a fragment's poses among spectators with the learned potential PET-MAD (82 atoms): 514 s on 16 vCPUs (Intel Xeon).", "r²SCAN+rVV10 single point on a slab in our DFT code, with a search for lower electronic states, 2 runs (80 to 82 atoms): 156 to 204 s each on 16 vCPUs (AMD EPYC).", "optB88-vdW single point on a slab in our DFT code, with a search for lower electronic states, 2 runs (80 to 82 atoms): 57 to 58 s each on 16 vCPUs (AMD EPYC).", "RPBE single point on a slab in our DFT code, with a search for lower electronic states, 2 runs (80 to 82 atoms): 60 to 71 s each on 16 vCPUs (AMD EPYC, Intel Xeon).", "rev-vdW-DF2 force constants of an adsorbate by finite differences in our DFT code (82 atoms): 634 s on 16 vCPUs (Intel Xeon)."]}